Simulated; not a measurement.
{"formula": "Sr3YSe4", "space_group": "Cmmm", "property": "Bader charges", "method": {"name": "r²SCAN+rVV10, with Bader's analysis of the density", "program": "our DFT code", "known_error": "In our tests on over 100 crystals, our DFT code's and VASP's mean charges of an element differed by 0.01 e in the median, and by about 0.3 e at most, in perchlorates, where our DFT code's match a calculation with all the electrons."}, "notes": ["A Bader charge is not an oxidation state: in a salt it's usually smaller, and in an alloy it also counts how the atoms share the space.", "Our own script averages the atoms' charges, and gives any maximum of the density on a bond between two like atoms of a non-metal or metalloid to those atoms.", "Electrons between the atoms, as in an electride, count as an atom's unless the density has a maximum there."], "values": {"mean_charges_e": {"Sr": 1.44, "Y": 1.84, "Se": -1.54}, "mean_basin_volumes_Å3": {"Sr": 19.1, "Y": 16.8, "Se": 37.8}}, "structure": {"cell": {"a": 8.643, "b": 12.183, "c": 4.283}, "sites": [["Sr", "2a", 0, 0, 0], ["Sr", "4f", 0.25, 0.25, 0.5], ["Y", "2b", 0.5, 0, 0], ["Se", "4h", 0.2648, 0, 0.5], ["Se", "4i", 0, 0.2587, 0]], "relaxed_in": "r²SCAN+rVV10", "starting_structure": "a calculated one from the Alexandria database"}, "ground_state": {"method": "r²SCAN+rVV10", "program": "our DFT code", "energy_above_hull_meV_per_atom": 33, "magnetic_order": "none"}, "run_times": {"this_property": ["Our DFT code, r²SCAN+rVV10 single point with Bader charges (8 atoms, 384 k-points): 33 s on 4 vCPUs (AMD EPYC)."]}}